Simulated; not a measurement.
{"formula": "SrPdGa11", "space_group": "C2/m", "property": "Bader charges", "method": {"name": "r²SCAN, with Bader's analysis of the density", "program": "our DFT code", "known_error": "In our tests on over 100 crystals, our DFT code's and VASP's mean charges of an element differed by 0.01 e in the median, and by about 0.3 e at most, in perchlorates, where our DFT code's match a calculation with all the electrons."}, "notes": ["Sites are numbered by element in the order of the structure's list, and are given only where an element's atoms differ by 0.05 e or more.", "A Bader charge is not an oxidation state: in a salt it's usually smaller, and in an alloy it also counts how the atoms share the space.", "Our own script averages the atoms' charges, and gives any maximum of the density on a bond between two like atoms of a non-metal or metalloid to those atoms.", "Electrons between the atoms, as in an electride, count as an atom's unless the density has a maximum there."], "values": {"mean_charges_e": {"Sr": 1.38, "Pd": -0.73, "Ga": -0.06}, "charges_of_unlike_sites_e": {"Ga1": 0.04, "Ga2": -0.12, "Ga3": -0.14, "Ga4": 0.03}, "mean_basin_volumes_Å3": {"Sr": 19.7, "Pd": 19.0, "Ga": 18.7}}, "structure": {"cell": {"a": 5.198, "b": 12.309, "c": 8.132, "beta": 110.24}, "sites": [["Sr", "2a", 0, 0, 0], ["Pd", "2c", 0, 0, 0.5], ["Ga", "2d", 0, 0.5, 0.5], ["Ga", "4e", 0.25, 0.25, 0], ["Ga", "8j", 0.1137, 0.3869, 0.2411], ["Ga", "8j", 0.1677, 0.176, 0.3678]], "relaxed_in": "r²SCAN", "starting_structure": "a calculated one from the Alexandria database"}, "ground_state": {"method": "r²SCAN", "program": "our DFT code", "energy_above_hull_meV_per_atom": 132, "magnetic_order": "none"}, "run_times": {"this_property": ["Our DFT code, r²SCAN single point with Bader charges (13 atoms, 375 k-points): 39 s on 16 vCPUs (Intel Xeon)."]}}